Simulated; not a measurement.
{"formula": "Na2TlTbCl6", "space_group": "R3", "property": "effective masses", "method": {"name": "r²SCAN+rVV10 without spin–orbit coupling or phonons, as the bare bands' conductivity masses, averaged over each edge's carriers at 300 K", "program": "Our DFT code and BoltzTraP2 26.3.1"}, "notes": ["A carrier's mass is the harmonic mean over directions.", "The distance to the next band is the least at one k-point, among the states within 0.1 eV of the edge.", "Spin–orbit coupling on its heavy atoms can change the masses markedly.", "Real 4f levels, which are left out, can lie within the gap, and then take the place of a band edge.", "Coordinates of k are in the reciprocal axes of the conventional cell.", "The remaining notes are on the crystal's structure and ground state.", "Tb is calculated as trivalent, with its 4f electrons held in the core, so their moment and levels are left out. Its PAW file is pslibrary's, regenerated with an added f projector that was set by agreement with VASP.", "The gap in r²SCAN+rVV10 is usually too narrow, but the 4f levels that are left out, above all Pr's and Tb's, can really lie inside a wide gap, and make the real one narrower still.", "With spin–orbit coupling a gap in r²SCAN+rVV10 is usually too narrow, so it needn't be nearer the real one than the gap without.", "The ground state's values with spin–orbit coupling are our DFT code's without it, plus the changes that VASP finds in r²SCAN, since our DFT code can't add it with our PAW files that hold 4f electrons in the core."], "caution": "Some of these results are doubtful; see the notes after them.", "values": {"electron_mass_mₑ": 4.2, "electron_masses_by_direction_mₑ": {"in the ab plane": 5.4, "along c": 2.9}, "electron_density_of_states_mass_mₑ": 6.7, "effective_density_of_conduction_states_at_300_K_per_cm3": 4.4e+20, "conduction_bottom_at": "zone-boundary point k = (0, 0, 1.5)", "distance_to_the_next_conduction_band_eV": 0.04, "hole_mass_mₑ": 4.3, "hole_masses_by_direction_mₑ": {"in the ab plane": 3.8, "along c": 6.0}, "hole_density_of_states_mass_mₑ": 5.0, "effective_density_of_valence_states_at_300_K_per_cm3": 2.8e+20, "valence_top_at": "zone-boundary point k = (0, 0, 1.5)", "distance_to_the_next_valence_band_eV": 0.78}, "structure": {"cell": {"a": 7.076, "c": 19.139}, "sites": [["Na", "3a", 0, 0, 0], ["Na", "3a", 0, 0, 0.4826], ["Tl", "3a", 0, 0, 0.2036], ["Tb", "3a", 0, 0, 0.6784], ["Cl", "9b", 0.0077, 0.3283, 0.7478], ["Cl", "9b", 0.0196, 0.5994, 0.2543]], "relaxed_in": "r²SCAN+rVV10", "starting_structure": "a calculated one from the Alexandria database"}, "ground_state": {"method": "r²SCAN+rVV10", "program": "our DFT code", "energy_above_hull_meV_per_atom": 39, "magnetic_order_without_4f_moments": "none"}, "notes_on_the_results": {"notes": ["The remaining notes are on the crystal's structure and ground state.", "The ground state's band edges weren't searched for again with spin–orbit coupling, so its gap with that may be too wide."], "on_the_method": {"known_error": "We have no test on bands as narrow as its electrons' and holes', whose masses depend strongly on the functional, and whose real carriers often hop as small polarons."}}, "run_times": {"this_property": ["Our DFT code, r²SCAN+rVV10 single point with band energies (10 atoms, 50 k-points, bands at 40 k-points): 28 s on 4 vCPUs (Intel Xeon).", "Our DFT code, r²SCAN+rVV10 single point with band energies, 4 runs (10 atoms, 50 k-points): from 15 s (bands at 88 k-points) to 38 s (bands at 320 k-points) on 16 vCPUs (Intel Xeon), summing to 95 s.", "BoltzTraP2, band interpolation and Boltzmann transport (10 atoms, 5 bands, 379 irreducible k-points): 4 s on 4 vCPUs (AMD EPYC).", "Together these used 27 vCPU-minutes."]}}